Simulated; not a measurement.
{"formula": "TaRu7", "space_group": "P-6m2", "property": "barrier to an atom's migration", "of": {"atom": "Ru", "mechanism": "vacancy", "path": "the easiest that leads in all three directions"}, "method": {"name": "r²SCAN in a supercell, on paths from nudged elastic bands in the learned potential PET-MAD", "program": "The DFT code, with UPET 0.3.1 and ASE 3.30 for the paths"}, "notes": ["The barrier is the least energy, above the lowest form of one isolated vacancy, at which the hops that were found join into one network in three directions. The energy to make the vacancy, its binding to other defects, and zero-point motion are left out.", "The supercell has 48 atoms and repeats every 8.7 Å, with the crystal's lattice held. The vacancy is neutral, since the crystal is a metal.", "The potential's own figures come from structures that the learned potential PET-MAD relaxed and DFT didn't. The potential was trained on r²SCAN.", "Only hops between Ru's own sites were tried, though in an alloy a path through another element's may be lower.", "An element's sites are numbered in the order in which the structure lists them.", "The search follows a limited number of forms and hops, and can miss a lower path.", "Fixed settings of the search for hops, unless a run says otherwise: BFGS relaxes the defect's forms to 0.015 eV/Å or for 150 steps, whichever comes first. Each hop is first relaxed halfway along, in up to 5 of the roomiest ways past the atoms in between. Only hops that may bear on a barrier, and a few more, get a band, by one of those ways. Another way gets one only if its middle lies below that band's top, so a lower way can be missed. A band starts with 5 to 9 images between its ends, and has springs of 1 eV/Å² and the improved tangent. FIRE moves it to 0.3 eV/Å or for 25 steps, and then, with its top image climbing and looser limits for the others, to 0.04 eV/Å or for 80 steps. A band that passes a resting place is split there. A top image that hasn't settled is then moved on its own, by BFGS. A hop is given up if its ends relax to other places, if over 0.12 eV/Å is left on its top image, or if an atom jumps over 2.2 Å between images. In a larger cell BFGS relaxes each form and saddle to 0.01 eV/Å or for 110 steps, with a saddle kept from moving along its band. Any band still running 120 minutes into the search is stopped, and so is any relaxation at 180 minutes.", "Fixed settings of DFT's correction of a hop: it takes up to 10 quasi-Newton steps, which start from the potential's force constants and move no atom over 0.2 Å. They end once the next is predicted to change the energy by under 0.02 eV, or 0.06 after the last that is allowed, and that change is added. A saddle whose first forces reach 0.15 eV/Å (rms) is also tested by a step off it, if any step is left.", "The values leave out spin–orbit coupling."], "caution": "Some of these results are doubtful; see the notes after them.", "structure": {"cell": {"a": 5.467, "c": 4.331}, "sites": [["Ta", "1a", 0, 0, 0], ["Ru", "1d", "1/3", "2/3", 0.5], ["Ru", "3j", 0.4965, 0.5035, 0], ["Ru", "3k", 0.8284, 0.1716, 0.5]], "relaxed_in": "r²SCAN", "starting_structure": "an ordered model of a disordered alloy, made by putting other elements into a structure from the Materials Project or the Crystallography Open Database and relaxing it with the learned potential PET-OMat"}, "values": {"barrier_in_all_three_directions_eV": 1.8, "hops_calculated_in_DFT": [{"between": "Ru2 and Ru2", "length_Å": 2.68, "direction": "along a", "saddle_above_the_lowest_form_eV": 1.5}, {"between": "Ru2 and Ru3", "length_Å": 2.68, "saddle_above_the_lowest_form_eV": 1.8}], "energy_above_the_lowest_form_eV": {"Ru2": 0.0, "Ru3": 0.14}, "neighbours_of_the_moving_atom": {"at_the_limiting_saddle": "3 Ru at 2.45 to 2.51 Å and 1 Ta at 2.55 Å", "nearest_other_atom_there": "Ru at 2.90 Å", "nearest_Ru_there_had_they_not_moved": "2.25 to 2.41 Å", "nearest_Ru_when_it_is_on_its_lattice_site": "10 at 2.65 to 2.81 Å"}, "by_the_learned_potential_alone": {"barrier_in_all_three_directions_without_size_correction_eV": 1.93, "energies_along_the_limiting_hop_without_size_correction_eV": [0.19, 0.6, 1.44, 1.93, 1.44, 0.53, 0.01], "limiting_hop_bows_by_Å": 0.0}}, "ground_state": {"method": "r²SCAN", "program": "dft", "energy_above_hull_meV_per_atom": 39, "magnetic_order": "none"}, "notes_on_the_results": {"notes": ["As the potential relaxes it in this supercell, without DFT, the vacancy is lowest at Ru3. It is 0.18 eV higher at Ru2 and 1.17 eV higher at Ru1.", "The potential's figures are counted from its own lowest form, which it puts 0.19 eV below the one that is lowest in r²SCAN.", "The barrier isn't corrected for the strain between the defect and its periodic copies, which is often worth 0.1 eV. The potential's correction, from a cell of 288 atoms (16.4 Å), wasn't applied, since the potential misses r²SCAN's energy for a form or saddle here by over 0.2 eV.", "On the potential's vacancy and saddle, r²SCAN found forces of 0.15 eV/Å (rms). Relaxing them in r²SCAN moved atoms by up to 0.05 Å. That took 1 step for the vacancy and 1 step for the saddle.", "Of 9 candidate hops, the potential has a finished band for 5. With no correction for the cell's size, it has the limiting hop's top at 1.93 eV. The lowest hops that this calculation left to the potential are one from Ru3 to Ru3, of 2.65 Å along a, with its top at 1.37 eV; one from Ru2 to Ru2, of 2.79 Å along a, at 1.91 eV; one from Ru3 to Ru3, of 2.81 Å along a, at 2.06 eV. Those with no finished band include one from Ru3 to Ru1, of 2.73 Å along a, whose roughly relaxed middle lies at 2.56 eV.", "The easiest path, which crosses the crystal in the ab plane, takes 1.55 eV, by a calculation that rests partly on structures which only the potential relaxed.", "In the supercell the potential has 1.91 eV for the saddle that limits its own easiest path, and on the same structures, with no atom moved, a second potential, PET-OMat, has 1.92 eV."]}, "run_times": {"this_property": ["The learned potential PET-MAD, relaxations and nudged elastic bands for a vacancy's hops, then single points of the smaller cell in PET-OMat (47 atoms, at least 5 paths, minima and saddles relaxed again with 287 atoms): 3.0 min on 16 vCPUs (AMD EPYC).", "The learned potential PET-MAD, finite-difference Hessian to precondition DFT's steps, 4 runs (47 atoms): 28 to 58 s each on 4 vCPUs, summing to 2.8 min.", "r²SCAN single point, 10 runs (47 atoms, 5×5×5 k-mesh): 56 s to 3.3 min each on 16 vCPUs (AMD EPYC), summing to 18 min.", "Together these used 5.8 vCPU-hours."]}}